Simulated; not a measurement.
{"formula": "Li3TaO4", "space_group": "C2/c", "property": "point defect", "of": {"defect": "Cl on O's site", "site": ["O", "8f", 0.0606, 0.1372, 0.6179]}, "method": {"name": "HSE06 supercell at one k-point, with the atoms held where r²SCAN left them after a search in PBEsol, and corrected for its size", "program": "VASP 6.6.1, with our DFT code for the band gap and the permittivities, and pydefect 0.10.1 for the correction", "known_error": "Twenty donors' levels were 0.13 eV from measured ones on average, but the eight deeper than 0.1 eV were 0.3 off and the worst 1.2."}, "notes": ["A charge more negative than −1 would be unusual for this defect, and isn't counted. Its last electrons may be trapped on the host's atoms beside it.", "Only the nearest neighbours are listed, so longer bonds may be left out.", "In such a compound of Ta, HSE06's gap may be too wide as well as too narrow, and the levels' depths err with it.", "The remaining notes are on the crystal's structure and ground state.", "In a wide-gap oxide of Ti, V, Nb, Ta, Mo or W, the gap in r²SCAN is typically 0 to 15% below the measured edge of absorption, by our tests."], "caution": "Some of these results are doubtful; see the notes after them.", "values": {"host_band_gap_eV": 6.21, "stable_charges": [1, -1], "further_charges_may_be_stable": true, "transition_levels": [{"charges": "+1/-1", "above_valence_band_eV": 4.89, "below_conduction_band_eV": 1.32}]}, "structure": {"cell": {"a": 8.478, "b": 8.494, "c": 9.28, "beta": 117.06}, "sites": [["Li", "8f", 0.0413, 0.1023, 0.1251], ["Li", "8f", 0.1809, 0.3767, 0.3637], ["Li", "8f", 0.1869, 0.1186, 0.8862], ["Ta", "8f", 0.0796, 0.3583, 0.6248], ["O", "8f", 0.0578, 0.3904, 0.1126], ["O", "8f", 0.0606, 0.1372, 0.6179], ["O", "8f", 0.1657, 0.3762, 0.8625], ["O", "8f", 0.1956, 0.1249, 0.3678]], "relaxed_in": "r²SCAN", "starting_structure": "a measured one from the Crystallography Open Database"}, "ground_state": {"method": "r²SCAN", "program": "our DFT code", "energy_above_hull_meV_per_atom": 0, "magnetic_order": "none"}, "notes_on_the_results": {"notes": ["Charges from +1 to −3 were calculated, in a supercell of 128 atoms whose images lie 9.3 Å apart. There, at one mean-value k-point, away from Γ, VASP relaxed 19 defect structures with PBEsol, and then, with r²SCAN, the best at each charge that the defect held. A relaxation stops, often at its first step in the second functional, once it is predicted to gain under 4 meV more in the first or 8 meV in the second, and that gain is counted. One that runs out of steps may have up to 50 meV left. The size correction (after Kumagai and Oba) uses a static permittivity of 14 to 21 by axis. Of three sites it is on the one that is lowest at a charge of +1, by 0.01 and 0.41 eV in PBEsol. Its other charges were started only there, and on another site its levels may differ. Of the four sites that O has, only three were calculated.", "VASP then ran HSE06 on six of the defect's structures and on the perfect cell, with the atoms held. Those are the states that were stable in r²SCAN or might become so, and the hybrid hasn't tested any other charge. The valence-band top is the perfect cell's highest level, moved by r²SCAN's step from its k-point to the true top, and the gap of 6.2 eV is HSE06's by our DFT code. These values leave out spin–orbit coupling, which narrows the ground state's gap by 0.05 eV.", "The study in r²SCAN has these doubts. At a charge of −3, but for the move of the conduction-band bottom to HSE06's, electrons are bound hardly more deeply than in the perfect crystal, if at all, and may lie on the host. So that charge isn't counted. By this method an electron also traps itself in the perfect crystal, by 1.01 eV, so no more than the rest of its depth binds it to the defect. Whether a charge more negative than −1 is stable isn't known, since that turns on an energy that this method can't give. The hybrid ran only on its structures, so a level beside a charge of −3 isn't settled here either.", "As the Fermi level rises through the gap, the defect's charge seems to go from +1 to −1, then −3. (+1/−1) lies 4.89 eV above the valence-band top and 1.32 eV below the conduction-band bottom. It takes more than one electron at once, but there the charge 0 lies 0.05 eV higher, so near that a negative U isn't shown. (−1/−3) isn't settled, and came out 5.60 eV above the valence-band top and 0.61 eV below the conduction-band bottom. It takes more than one electron at once (negative U), and there the charge −2 lies 0.13 eV higher.", "Counting from the valence-band top, the study from r²SCAN's energies, in the same gap, has (+1/0) at 4.49 eV; (0/−1) unsettled at 5.38 eV; (−1/−3) at 5.63 eV. That study's energy at a charge of 0 isn't plain r²SCAN's, whose self-interaction tends to spread a carrier. The trapped electron's energy is taken from its orbital, as calculated in the same structure without that carrier. Not all of that study's levels are settled.", "At a charge of +1, it has 5 Li at 2.24 to 2.38 Å and 1 Ta at 2.47 Å, where O had 1 Ta at 1.88 Å and 5 Li at 2.04 to 2.22 Å. At a charge of −1, it has 5 Li at 2.26 to 2.36 Å and 1 Ta at 2.50 Å, where O had 1 Ta at 1.88 Å and 5 Li at 2.04 to 2.22 Å. At a charge of −3, it has 5 Li at 2.26 to 2.37 Å and 1 Ta at 2.51 Å, where O had 1 Ta at 1.88 Å and 5 Li at 2.04 to 2.22 Å.", "With self-interaction taken out, the study in r²SCAN traps an electron 1.73 eV from the conduction-band bottom, at a charge of 0. Methods can differ by half an eV or more on such a carrier, even on one structure."]}, "run_times": {"this_property": ["Our DFT code, r²SCAN single point (32 atoms, 32 k-points): 11 s on 4 vCPUs (AMD EPYC).", "Our DFT code, HSE06 single point with band energies (32 atoms, 18 k-points, bands at 3 k-points): 64 s on 16 vCPUs (AMD EPYC).", "Our DFT code, r²SCAN single point with band energies (32 atoms, 72 k-points, bands at 4 k-points): 7 s on 16 vCPUs (AMD EPYC).", "Our DFT code, r²SCAN DFPT Γ-point phonons, permittivity and Born charges with their ground state (32 atoms, 32 k-points, further k-points of its own for the field's response): 52 s on 16 vCPUs (AMD EPYC).", "pydefect, finite-size charge corrections, 28 runs: 2 to 6 s each on 4 vCPUs, summing to 1.7 min.", "Its runs, timed or not, include those on the perfect crystal, and the semilocal search for the defect's structures."]}}